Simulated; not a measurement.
{"formula": "UCr5P3", "space_group": "P2_1/m", "property": "surface energy and work function", "of": {"face": "(1 0 0)", "termination": "Cr, with P at 0.20 Å and Cr at 0.55 Å beneath it as cut"}, "method": {"name": "r²SCAN on a slab", "program": "dft", "known_error": "In our r²SCAN tests on four faces of Fe and Ni, work functions were 0.25 to 1.0 eV too low, and Fe's mean surface energy matched measurement; other magnets' are untested."}, "notes": ["The slab was started in the crystal's magnetic order, and no other was tried at the face.", "Its f electrons can settle in other orbitals than the crystal's, which isn't checked directly. In our tests that moved a metal's surface energy by about 0.1 J/m², and made an oxide's far too high.", "The surface stress is rough: in our test on one face of a metal, it went from 0.8 to 1.9 N/m with the mesh and the thickness.", "The moments are sizes, for each element's outermost atoms, however deep those lie. Each is within a sphere whose radius is about 0.4 of its atom's shortest bond, so a change in that bond at the face changes the value by that alone.", "The cut breaks 27.6 Cr–P (2.34 to 2.59 Å), 16.5 Cr–Cr (2.55 to 2.75 Å) and 11.0 U–Cr (3.23 Å) bonds per nm², for the two new faces together.", "The slab is bare and stoichiometric. A learned potential (PET-OMat) chose its cut and starting positions, from which r²SCAN relaxed it. A reconstruction may have been missed, and no other thickness was tried.", "The values leave out spin–orbit coupling.", "The remaining notes are on the crystal's structure and ground state.", "r²SCAN puts the magnetic metals Cr, Fe and Co too low in energy beside many of their compounds, so one that has been made can seem unstable, most of all where that element is among its competing phases.", "A partly filled 5f shell has several states in r²SCAN, and a calculation can end in one that is up to 0.1 eV per atom above the lowest, with another gap and another ranking of the magnetic orders. In our tests, r²SCAN's volumes for metals with moments on uranium ran from 4% too small to 7% too large.", "DFT can miss strong correlation in the 5f bands of uranium, so the real states at the Fermi level may be quite different.", "r²SCAN can give a metal moments that are too large, or that the real one lacks, and can choose the wrong order.", "r²SCAN's large moments on Cr made several metals' volumes over 5% too large in our tests."], "caution": "Some of these results are doubtful; see the notes after them.", "values": {"surface_energy_J_per_m2": 1.55, "work_function_eV": 4.2, "tensile_surface_stress_averaged_over_directions_N_per_m": 1.0, "outer_atoms_move_out_from_slab_middle_A": {"Cr": 0.04}, "moment_within_spheres_of_topmost_atoms_μB": {"Cr": 3.63, "U": 2.3}, "their_moment_within_spheres_in_the_crystal_μB": {"Cr": 2.54, "U": 1.93}}, "structure": {"cell": {"a": 7.212, "b": 3.736, "c": 9.706, "beta": 100.12}, "sites": [["U", "2e", 0.1922, 0.25, 0.2769], ["Cr", "2e", 0.0804, 0.25, 0.5894], ["Cr", "2e", 0.3821, 0.25, 0.008], ["Cr", "2e", 0.4603, 0.25, 0.5832], ["Cr", "2e", 0.6825, 0.25, 0.2268], ["Cr", "2e", 0.8678, 0.25, 0.9927], ["P", "2e", 0.1027, 0.25, 0.8436], ["P", "2e", 0.5682, 0.25, 0.8332], ["P", "2e", 0.7492, 0.25, 0.4874]], "relaxed_in": "r²SCAN", "starting_structure": "a calculated one from the Materials Project", "slab": {"atoms": 36, "thickness_A": 14.2, "surface_cell": {"a": 3.74, "b": 9.71, "gamma": 90.0}}}, "ground_state": {"method": "r²SCAN", "program": "dft", "energy_above_hull_meV_per_atom": 1, "magnetic_order": "antiferromagnetic"}, "notes_on_the_results": {"notes": ["Those differ slightly, which adds to the error of any difference between the runs, and can by itself fail a check.", "The remaining notes are on the crystal's structure and ground state.", "The ground state's moments on uranium are the spins alone, without the orbital moments that spin–orbit coupling brings. The real moments on uranium, and their order, may be quite different, and in many such metals they vanish."]}, "run_times": {"this_property": ["The learned potential PET-OMat, first guess at the structure, which DFT may not use (18 atoms): 9 s on 4 vCPUs (AMD EPYC).", "The learned potential PET-OMat, screening and relaxations of candidate slabs, 3 runs (at most 96 atoms): from 97 s (1 face) to 5.3 min (14 faces) on 16 vCPUs, summing to 8.8 min.", "r²SCAN relaxation in a fixed cell (36 atoms, 50 k-points, spin-polarised, cell with vacuum, 7 steps): 26 min on 16 vCPUs (AMD EPYC).", "r²SCAN single point (36 atoms, 120 k-points, spin-polarised, cell with vacuum): 57 min on 16 vCPUs (Intel Xeon).", "r²SCAN single point (36 atoms, 75 k-points, spin-polarised, cell with vacuum): 51 min on 32 vCPUs (Intel Xeon).", "r²SCAN single point, 4 runs (spin-polarised): from 2.3 min (18 atoms, 900 k-points) to 8.3 min (36 atoms, 90 k-points, cell with vacuum) on 16 vCPUs, summing to 21 min.", "r²SCAN relaxation in a fixed cell, 2 runs (36 atoms, 40 k-points, spin-polarised, cell with vacuum): 4.2 min (9 steps) and 8.3 min (10 steps) on 16 vCPUs (AMD EPYC).", "Together these used 60 vCPU-hours.", "These runs were for 3 cuts of its faces together."]}}